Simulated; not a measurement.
{"material": "amorphous SiO₂/largely crystalline HfO₂ with an oxide layer of 50% Lu and 50% Nd", "family": "dipole layers between amorphous silica and largely crystalline hafnia", "design": {"dopant": "Lu", "codopant": "Nd", "share": 50}, "added_cations_1e14_per_cm2": {"Lu": 3.63, "Nd": 3.63}, "method": "Learned potentials made this structure. NEP89 quenched the two films, and PET-MAD relaxed them, and then, with every mass set to 25 u, melted the middle of the stack at 5000 K, held it at 3200 K for 4.5 ps, cooled it to 1400 K in 9 ps and then to 100 K, and relaxed it. r²SCAN in our DFT code at 500 eV (PAW, Γ point, dipole correction) then relaxed it for up to 12 steps, towards 0.12 eV/Å. Atoms tagged 0 stayed where the potentials put them, and those tagged 2 moved as one body. The undoped stacks' and crystalline oxides' values were calculated beforehand in our DFT code, with the same PAW files. A threshold shift is the vacuum step of a blank, which is the same stack with a layer of HfO₂, less this stack's. The learned potential is poor for open 4f shells, so it melted La in place of Nd, and only the DFT relaxation tells the two apart. There Nd is trivalent, with its 4f electrons held in the core, so their levels are left out of the gap.", "check_against_measurements": "This method missed its check: for six elements, differences between mean shifts were 0.32 V off, where 0.25 was allowed and predicting no change gives 0.44. That supports a large change's direction, and not its size. The other quantities are unchecked. No measured shift was compared for Lu. No measured shift was compared for Nd.", "limits": "There is no silicon channel, gate metal or fixed charge, and the layer was put at the interface by hand. The potentials have no explicit long-range electrostatics. PET-MAD's energies favour large dipoles more than r²SCAN's do, so it probably exaggerates differences between layers. The slab's free faces can set its gap. The melt's height is fixed by an assumed volume for each oxide, which the added thickness mostly repeats.", "note": "This is one small glass. Its step scatters from glass to glass by 0.6 to 1.2 V, depending on the layer, so only the mean of many is a prediction. A state's shares are as our DFT code divides it among the atoms, and another division would give other shares.", "caution": "Some of these results are doubtful; see the notes after them.", "zero_of_the_shifts": "The blank only adds HfO₂ to HfO₂, which should shift nothing, yet its vacuum step lies 0.26 ± 0.05 V from that of the stack with no layer, for an unknown cause. So the zero of these shifts is unsure by about that much, and those from the blank were mostly more negative than the measured ones.", "threshold_shift_of_all_cells_V": {"mean": -0.295, "standard_error": 0.064, "cells": 128, "mean_from_the_stack_with_no_layer": -0.03}, "r2SCAN": {"vacuum_step_hafnia_less_silica_eV": -1.095, "slab_gap_eV": 4.135, "highest_filled_state_shares": {"Si": 0.0, "O": 0.95, "Hf": 0.04, "Lu": 0.01, "Nd": 0.0}, "lowest_empty_state_shares": {"Si": 0.01, "O": 0.46, "Hf": 0.52, "Lu": 0.01, "Nd": 0.01}, "threshold_shift_V": -0.51, "largest_force_left_eV_per_angstrom": 0.057, "dopants": {"Lu": {"effective_coordination_number": 5.3, "oxygen_bond_angstrom": 2.191, "share_of_its_oxygens_on_Si": 0.53, "share_of_its_oxygens_on_Hf": 0.58}, "Nd": {"effective_coordination_number": 4.84, "oxygen_bond_angstrom": 2.343, "share_of_its_oxygens_on_Si": 0.71, "share_of_its_oxygens_on_Hf": 0.24}}, "Si_O_Si_bridges": 38, "oxygens_on_one_Si": 20, "O_O_bonds": 0}, "structure_from_the_learned_potentials": {"cell_angstrom": [10.5, 10.5, 29.0], "elements": "Si Si O O Si O O Si O Si Si Si O O O O Si Si O O O O Si O O O O O Si O Si O O O O O Si O Si O Si O O O O O O O O O Si O Si Si Si Si O Si O O O O O Si Si O O O O O O Si O Hf O Hf O O O O O O O O O Hf O Hf Hf O O O O O O Hf Hf O Hf Hf O O O O O O Hf Hf O Hf Hf Hf O O Hf O Hf O O Hf O Hf O O Hf Hf O Hf O O O O O O Hf O O O O Hf O Hf O O O O Lu O Nd O O Nd Lu Nd O Lu Lu O O Nd O O O O", "tags": "01100001000110100010110101011010010101101011100000010111000111101101010122212111112121121221121211112112222111212221222222221211222111221122111111111111111111111111", "positions_angstrom": [[4.136, 7.156, 6.235], [4.146, 0.175, 12.937], [8.168, 3.053, 11.437], [8.192, 3.64, 8.553], [0.783, 10.255, 5.887], [3.46, 0.611, 8.919], [5.888, 6.121, 8.454], [7.786, 9.515, 16.411], [10.328, 5.417, 7.832], [1.398, 2.364, 6.381], [1.23, 7.497, 5.806], [4.534, 5.623, 15.685], [3.243, 10.27, 14.236], [1.045, 3.868, 5.957], [3.444, 4.916, 10.788], [9.166, 0.664, 8.752], [3.33, 0.616, 7.312], [4.938, 7.411, 8.85], [2.407, 4.891, 18.081], [4.761, 0.127, 6.772], [2.828, 2.618, 10.342], [9.045, 0.066, 16.35], [5.347, 4.935, 7.432], [4.816, 1.66, 12.957], [4.253, 4.158, 8.341], [4.784, 2.49, 18.28], [7.31, 9.97, 6.988], [1.517, 6.441, 9.633], [8.975, 6.879, 10.772], [4.71, 5.647, 6.116], [8.818, 3.755, 10.07], [0.608, 2.029, 7.762], [0.932, 1.259, 5.252], [1.056, 0.67, 10.001], [3.703, 7.352, 7.794], [3.139, 0.239, 11.58], [5.804, 9.42, 7.056], [5.445, 2.986, 10.387], [0.859, 6.877, 12.867], [8.168, 1.87, 6.607], [10.492, 1.54, 9.157], [9.794, 10.191, 6.483], [0.13, 2.485, 12.773], [3.923, 0.831, 16.667], [8.146, 5.831, 14.115], [0.265, 6.257, 5.363], [1.03, 7.616, 7.436], [5.348, 8.243, 5.988], [2.071, 10.156, 6.905], [5.714, 8.797, 8.56], [7.937, 3.423, 6.98], [10.188, 2.89, 9.973], [8.584, 0.428, 7.23], [2.626, 0.995, 10.26], [4.088, 3.652, 9.915], [2.814, 6.427, 10.619], [6.418, 3.913, 6.803], [10.377, 4.962, 6.27], [2.784, 7.264, 5.378], [4.143, 7.329, 10.258], [5.37, 9.66, 12.607], [8.964, 5.285, 10.447], [8.398, 2.715, 14.139], [0.256, 6.779, 8.601], [2.774, 0.637, 15.542], [7.603, 7.461, 11.312], [2.973, 2.084, 6.682], [9.533, 7.507, 9.337], [0.846, 8.879, 5.036], [2.304, 6.869, 12.08], [8.918, 4.305, 6.025], [9.048, 2.197, 12.71], [3.536, 0.326, 23.9], [10.156, 7.323, 22.436], [6.022, 2.074, 22.136], [8.502, 5.58, 19.829], [6.02, 5.573, 22.144], [4.857, 9.16, 18.398], [5.256, 4.15, 16.206], [10.027, 5.584, 18.406], [2.0, 3.788, 20.29], [2.157, 7.184, 19.934], [0.77, 9.072, 22.144], [9.848, 3.826, 20.288], [0.768, 5.574, 22.15], [0.643, 7.468, 18.62], [0.729, 5.386, 13.533], [2.243, 2.074, 23.528], [5.58, 0.544, 17.986], [8.784, 3.822, 23.905], [8.745, 2.079, 21.941], [7.547, 8.651, 17.825], [9.896, 0.329, 20.305], [3.498, 2.081, 21.944], [7.317, 0.223, 19.653], [10.155, 3.823, 22.433], [3.38, 2.173, 19.889], [2.016, 2.136, 18.278], [0.649, 3.778, 18.648], [8.462, 1.922, 19.802], [6.02, 9.072, 22.141], [7.03, 5.677, 18.299], [7.317, 1.917, 17.812], [3.496, 9.071, 21.948], [3.534, 3.823, 23.903], [8.742, 5.572, 21.948], [2.242, 5.572, 23.533], [3.367, 9.097, 19.801], [4.623, 0.463, 20.139], [8.518, 9.089, 19.806], [2.242, 9.072, 23.532], [0.852, 0.32, 18.639], [8.784, 0.326, 23.895], [8.783, 7.323, 23.906], [7.491, 9.072, 23.529], [9.872, 7.331, 20.282], [10.159, 0.324, 22.428], [6.343, 3.822, 23.954], [3.493, 5.572, 21.946], [7.493, 2.074, 23.525], [3.533, 7.322, 23.901], [4.908, 0.324, 22.43], [6.345, 0.325, 23.954], [1.093, 3.822, 23.96], [3.195, 5.415, 19.899], [7.491, 5.572, 23.531], [7.365, 7.411, 20.052], [6.48, 3.754, 17.909], [1.096, 0.324, 23.954], [1.093, 7.325, 23.964], [6.343, 7.324, 23.957], [3.095, 4.997, 15.282], [7.426, 3.701, 19.753], [9.935, 1.989, 18.378], [4.905, 3.823, 22.429], [8.745, 9.069, 21.946], [4.589, 3.939, 20.3], [4.659, 7.17, 20.103], [0.771, 2.075, 22.141], [4.906, 7.321, 22.43], [0.296, 3.597, 16.526], [5.944, 7.404, 18.492], [8.269, 8.474, 15.254], [10.029, 9.177, 18.425], [2.0, 9.101, 18.343], [0.478, 7.348, 16.631], [9.097, 2.225, 16.291], [1.373, 0.127, 16.223], [6.443, 1.098, 11.33], [5.43, 5.998, 14.38], [2.5, 2.17, 14.981], [9.946, 5.576, 15.606], [3.175, 3.266, 16.694], [6.854, 7.752, 13.441], [4.788, 6.618, 16.951], [0.054, 9.072, 15.559], [6.928, 4.281, 14.529], [7.897, 4.026, 16.401], [6.404, 10.316, 16.275], [2.082, 3.56, 13.154], [0.733, 8.027, 13.948], [8.435, 0.742, 12.393], [10.166, 7.135, 11.815], [2.146, 0.362, 20.129]]}, "structure_after_r2SCAN": {"cell_angstrom": [10.5, 10.5, 29.0], "elements": "Si Si O O Si O O Si O Si Si Si O O O O Si Si O O O O Si O O O O O Si O Si O O O O O Si O Si O Si O O O O O O O O O Si O Si Si Si Si O Si O O O O O Si Si O O O O O O Si O Hf O Hf O O O O O O O O O Hf O Hf Hf O O O O O O Hf Hf O Hf Hf O O O O O O Hf Hf O Hf Hf Hf O O Hf O Hf O O Hf O Hf O O Hf Hf O Hf O O O O O O Hf O O O O Hf O Hf O O O O Lu O Nd O O Nd Lu Nd O Lu Lu O O Nd O O O O", "tags": "01100001000110100010110101011010010101101011100000010111000111101101010122212111112121121221121211112112222111212221222222221211222111221122111111111111111111111111", "positions_angstrom": [[4.136, 7.156, 6.235], [4.142, 0.386, 12.906], [8.049, 3.165, 11.314], [8.192, 3.64, 8.553], [0.783, 10.255, 5.887], [3.46, 0.611, 8.919], [5.888, 6.121, 8.454], [7.484, 9.868, 15.987], [10.328, 5.417, 7.832], [1.398, 2.364, 6.381], [1.23, 7.497, 5.806], [4.277, 5.984, 15.3], [3.132, 10.508, 14.119], [1.045, 3.868, 5.957], [3.404, 4.942, 10.812], [9.166, 0.664, 8.752], [3.33, 0.616, 7.312], [4.938, 7.411, 8.85], [2.139, 5.293, 17.679], [4.761, 0.127, 6.772], [2.718, 2.708, 10.163], [8.745, 0.407, 15.942], [5.347, 4.935, 7.432], [4.931, 1.801, 12.992], [4.253, 4.158, 8.341], [4.526, 2.887, 17.916], [7.31, 9.97, 6.988], [1.493, 6.444, 9.632], [8.889, 6.974, 10.631], [4.71, 5.647, 6.116], [8.831, 3.828, 10.029], [0.608, 2.029, 7.762], [0.932, 1.259, 5.252], [1.04, 0.688, 10.005], [3.703, 7.352, 7.794], [3.184, 0.454, 11.546], [5.804, 9.42, 7.056], [5.364, 3.006, 10.4], [0.71, 7.244, 12.75], [8.168, 1.87, 6.607], [10.476, 1.556, 9.16], [9.794, 10.191, 6.483], [-0.073, 2.854, 12.781], [3.602, 1.173, 16.466], [7.848, 6.007, 13.783], [0.265, 6.257, 5.363], [1.03, 7.616, 7.436], [5.348, 8.243, 5.988], [2.071, 10.156, 6.905], [5.714, 8.797, 8.56], [7.937, 3.423, 6.98], [10.174, 2.918, 9.968], [8.584, 0.428, 7.23], [2.6, 1.087, 10.21], [4.029, 3.68, 9.9], [2.781, 6.448, 10.614], [6.418, 3.913, 6.803], [10.377, 4.962, 6.27], [2.784, 7.264, 5.378], [4.111, 7.347, 10.255], [5.32, 9.822, 12.523], [9.054, 5.353, 10.426], [8.051, 2.879, 13.905], [0.256, 6.779, 8.601], [2.532, 0.982, 15.275], [7.447, 7.49, 11.027], [2.973, 2.084, 6.682], [9.483, 7.542, 9.197], [0.846, 8.879, 5.036], [2.173, 6.819, 12.064], [8.918, 4.305, 6.025], [8.913, 2.386, 12.598], [3.257, 0.726, 23.487], [9.877, 7.723, 22.024], [5.743, 2.474, 21.723], [8.233, 5.981, 19.433], [5.741, 5.973, 21.731], [4.619, 9.531, 18.036], [4.985, 4.538, 15.873], [9.738, 5.98, 17.986], [1.74, 4.188, 19.888], [1.878, 7.576, 19.519], [0.492, 9.472, 21.731], [9.591, 4.239, 19.884], [0.49, 5.974, 21.737], [0.378, 7.87, 18.175], [0.383, 5.888, 13.591], [1.964, 2.474, 23.115], [5.332, 0.921, 17.652], [8.506, 4.222, 23.492], [8.466, 2.479, 21.528], [7.3, 8.995, 17.402], [9.622, 0.718, 19.908], [3.219, 2.481, 21.531], [7.051, 0.583, 19.27], [9.877, 4.224, 22.02], [3.103, 2.561, 19.49], [1.735, 2.545, 17.896], [0.38, 4.174, 18.255], [8.198, 2.29, 19.414], [5.742, 9.473, 21.728], [6.772, 6.06, 17.902], [7.051, 2.289, 17.48], [3.218, 9.472, 21.535], [3.255, 4.223, 23.49], [8.464, 5.972, 21.535], [1.963, 5.972, 23.12], [3.095, 9.462, 19.384], [4.364, 0.863, 19.744], [8.26, 9.463, 19.402], [1.963, 9.472, 23.119], [0.598, 0.701, 18.22], [8.506, 0.726, 23.482], [8.504, 7.723, 23.494], [7.212, 9.472, 23.116], [9.61, 7.72, 19.858], [9.88, 0.724, 22.015], [6.064, 4.222, 23.541], [3.214, 5.972, 21.534], [7.214, 2.474, 23.112], [3.254, 7.722, 23.488], [4.63, 0.724, 22.017], [6.067, 0.725, 23.541], [0.814, 4.222, 23.547], [2.934, 5.818, 19.489], [7.212, 5.972, 23.118], [7.09, 7.802, 19.657], [6.208, 4.13, 17.587], [0.817, 0.724, 23.542], [0.814, 7.725, 23.551], [6.064, 7.724, 23.544], [2.844, 5.332, 14.915], [7.182, 4.093, 19.386], [9.682, 2.368, 18.013], [4.626, 4.223, 22.016], [8.466, 9.47, 21.533], [4.337, 4.353, 19.882], [4.388, 7.545, 19.693], [0.492, 2.475, 21.728], [4.627, 7.721, 22.018], [0.004, 3.992, 16.147], [5.69, 7.788, 18.09], [7.953, 8.809, 14.829], [9.777, 9.574, 18.035], [1.751, 9.474, 17.912], [0.113, 7.773, 16.19], [8.828, 2.561, 15.966], [1.067, 0.542, 15.877], [6.412, 1.211, 11.349], [5.144, 6.282, 13.965], [2.354, 2.501, 14.645], [9.454, 5.934, 15.449], [2.95, 3.628, 16.373], [6.637, 7.877, 13.108], [4.526, 7.022, 16.524], [-0.224, 9.486, 15.082], [6.604, 4.475, 14.171], [7.605, 4.353, 16.059], [6.109, 10.689, 15.919], [1.75, 4.131, 13.094], [0.784, 8.611, 13.532], [8.477, 0.875, 12.277], [10.029, 7.423, 11.668], [1.891, 0.737, 19.703]]}, "notes_on_the_results": {"known_limit": "Where our DFT code holds a lanthanide's 4f shell in the core, it uses pslibrary's PAW files with an added f projector. That projector was set by agreement with VASP, so a repeat in VASP isn't wholly independent. "}, "run_times": ["melt and quench of 2 cells with the learned potential PET-MAD, 64 runs (164 atoms): 2,451 to 6,297 s each on 4 vCPUs (AMD EPYC, Intel Xeon).", "r²SCAN relaxation in our DFT code, 128 runs (164 atoms): 128 to 1,250 s each on 16 vCPUs (AMD EPYC, Intel Xeon).", "HSE06 single point in our DFT code, 4 runs (164 atoms): 422 to 1,020 s each on 16 vCPUs (AMD EPYC, Intel Xeon)."]}